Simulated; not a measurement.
{"fragment": "Cl2", "formula": "Cl2", "face": "W(110)", "about": "Part of a network of reactions for the thermal atomic layer deposition of W on itself. The slab was cut from the crystal at rev-vdW-DF2's lattice (a = 3.172 Å), and is 6.7 Å thick, with its lowest 50% of atoms held. In rev-vdW-DF2's tests of this slab with Cl, CO and an adatom, a finer k-mesh than the energies' moved an energy of adsorption by up to 0.04 eV (2.1%), a wider cell (where the site was the same) by 0.010 eV (0.5%), and more held layers by 0.02 eV (0.8%), where the percentages are of those energies' mean size.", "method": "Plane-wave PAW DFT. rev-vdW-DF2 made the structures and vibrations, from starts that learned potentials proposed, and r²SCAN+rVV10, optB88-vdW and RPBE are single points on those structures. optB88-vdW is close kin to rev-vdW-DF2, so their agreement shows little, and RPBE has no dispersion, so it binds large fragments too weakly. A star marks what is adsorbed. Each fragment is alone in its cell on a clean face, where a film that grows is crowded and rough. Energies are electronic, with no zero-point energy unless they say so. The slab is W64, with its lowest 32 atoms held, in a cell of 1.14 nm² by 22.5 Å, with a dipole correction. Its k-mesh is 3×3 for structures and 3×3 for energies, which are extrapolated from a Gaussian smearing of 0.2 eV. Each energy had a search for lower electronic states. rev-vdW-DF2's also tested for a magnet, and the other methods have spin only where it found one. Free molecules and solids were relaxed in rev-vdW-DF2 too, in cells and meshes of their own, and each method has one cutoff for them and the slab. Atoms count as bonded within 1.22 times the sum of their covalent radii plus 0.1 Å, and hollows of different stacking aren't told apart. Wavenumbers are with the slab held still, so by the reduced mass the stretch of a bond to one of its atoms is too low, by up to about half where that atom is much the lighter.", "search": "The learned potential PET-MAD relaxed 40 starts, which were made by docking it at random sites. Another learned potential relaxed 48 more starts. DFT relaxed 2 of the proposed structures.", "known_errors": ["Against 9 binding energies of H, O and small molecules on Ru, Rh and Ir, derived from measurements, the mean absolute error was 0.33 eV (29% of the mean size) in rev-vdW-DF2, 0.49 (43%) in r²SCAN+rVV10, 0.33 (29%) in optB88-vdW and 0.29 (25%) in RPBE. In rev-vdW-DF2, all of them were too strong. RPBE's error is mostly that of NH₃ and two alkanes, which it binds too weakly or not at all. In rev-vdW-DF2, 7 differences between them of over 0.2 eV (0.61 on average) were 25% off, and 100% had the right sign. So rev-vdW-DF2 missed our pass mark (0.2 eV and 25%, with differences under 50% off and 85% right in sign). Trends between faces are barely tested. No measured case had a halogen, a precursor or a large ligand, or was on Mo or a compound.", "A random 75 early fragments were searched again, about three times as hard and from another seed. In rev-vdW-DF2 that found a state over 0.1 eV lower (3% of a mean formation energy) in 6 of them, by at most 0.8 eV. The larger ones among them had had about 50 to 65 starts on PET-MAD, where later ones have 112."], "first_starts_that_became_something_else_on_PET-MAD": {"2 Cl*": 40}, "outcome": "No minimum was found in which it stays whole. In rev-vdW-DF2 the lowest of its starts relaxed to 2 Cl*.", "run_times": ["a search for a fragment's poses with the learned potential PET-MAD (66 atoms): 76 s on 16 vCPUs (AMD EPYC).", "relaxations with a learned potential, and not DFT (66 atoms): 6 s on one shared H100.", "rev-vdW-DF2 relaxation of a slab, 3 runs (64 to 66 atoms): 78 to 225 s each on 16 vCPUs (AMD EPYC, Intel Xeon).", "rev-vdW-DF2 single point on a slab, with a search for lower electronic states, 2 runs (64 atoms): 35 to 337 s each on 16 vCPUs (AMD EPYC).", "r²SCAN+rVV10 single point on a slab, with a search for lower electronic states (64 atoms): 196 s on 16 vCPUs (Intel Xeon).", "optB88-vdW single point on a slab, with a search for lower electronic states (64 atoms): 75 s on 16 vCPUs (AMD EPYC).", "RPBE single point on a slab, with a search for lower electronic states (64 atoms): 36 s on 16 vCPUs (AMD EPYC)."]}